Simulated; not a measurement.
{"material": "amorphous SiO₂/largely crystalline HfO₂ with an oxide layer of In, at 10.9×10¹⁴ cations/cm²", "family": "thinner and thicker dipole layers between amorphous silica and largely crystalline hafnia", "design": {"dopant": "In", "codopant": null, "share": 50, "cations": 12}, "added_cations_1e14_per_cm2": {"In": 10.88}, "method": "Learned potentials made this structure. NEP89 quenched the two films, and PET-MAD relaxed them, and then, with every mass set to 25 u, melted the middle of the stack at 5000 K, held it at 3200 K for 4.5 ps, cooled it to 1400 K in 9 ps and then to 100 K, and relaxed it. r²SCAN at 500 eV (PAW, Γ point, dipole correction) then relaxed it for up to 12 steps, towards 0.12 eV/Å. Atoms tagged 0 stayed where the potentials put them, and those tagged 2 moved as one body. The undoped stacks' and crystalline oxides' values were calculated beforehand in the DFT code, with the same PAW files. A threshold shift is the vacuum step of a blank, which is the same stack with a layer of HfO₂, less this stack's. The blank's layer has as many cations as this one. What HSE06 adds to the blank is taken from a blank with eight. No cell was tested for whether bonds still join the silica to the hafnia.", "check_against_measurements": "At this dose the method failed its check. With La, Al and Y, mean shifts from the blank were 0.37 V off, where predicting no shift gives 0.29, though the three came out in the measured order. From the stack with no layer, which wasn't the check's zero, they were 0.20 V off. The measured values were interpolated or scaled from other doses, and the other elements and quantities are unchecked at this one. No measured shift was compared for In.", "limits": "There is no silicon channel, gate metal or fixed charge, and the layer was put at the interface by hand. The potentials have no explicit long-range electrostatics. PET-MAD's energies favour large dipoles more than r²SCAN's do, so it probably exaggerates differences between layers. The slab's free faces can set its gap. The melt's height is fixed by an assumed volume for each oxide, which the added thickness mostly repeats.", "note": "This is one small glass. Its step scatters from glass to glass by 0.6 to 1.2 V, depending on the layer, so only the mean of many is a prediction. A state's shares are as the DFT code divides it among the atoms, and another division would give other shares.", "zero_of_the_shifts": "The blank only adds HfO₂ to HfO₂, which should shift nothing, yet its vacuum step lies 0.41 ± 0.05 V from that of the stack with no layer, for an unknown cause. So the zero of these shifts is unsure by about that much, and those from the blank were mostly more negative than the measured ones. This layer's mean shift is negative from the blank and positive from the stack with no layer, so the calculation doesn't show which way it moves a threshold.", "threshold_shift_of_all_cells_V": {"mean": -0.212, "standard_error": 0.07, "cells": 126, "mean_from_the_stack_with_no_layer": 0.197}, "r2SCAN": {"vacuum_step_hafnia_less_silica_eV": -2.761, "slab_gap_eV": 2.501, "highest_filled_state_shares": {"O": 0.95, "Si": 0.0, "Hf": 0.0, "In": 0.04}, "lowest_empty_state_shares": {"O": 0.58, "Si": 0.03, "Hf": 0.06, "In": 0.33}, "threshold_shift_V": 1.475, "largest_force_left_eV_per_angstrom": 0.459, "dopants": {"In": {"effective_coordination_number": 4.72, "oxygen_bond_angstrom": 2.116, "share_of_its_oxygens_on_Si": 0.48, "share_of_its_oxygens_on_Hf": 0.52}}, "Si_O_Si_bridges": 37, "oxygens_on_one_Si": 22, "O_O_bonds": 0}, "structure_from_the_learned_potentials": {"cell_angstrom": [10.5, 10.5, 30.0], "elements": "O O Si Si Si Si O Si O O O Si O O O O O O O O Si Si Si Si O O O O O O O Si O O O O O O Si O Si O O O Si Si Si Si O O Si Si Si O O O Si O O O O O O Si Si Si O O O O O O Hf O O O Hf O Hf O O Hf Hf O Hf O O O O Hf O Hf Hf O O O O O O O O O O O O O O O O Hf O O Hf Hf O Hf O O O O Hf Hf Hf O Hf Hf Hf Hf O O O O O O Hf O O O O Hf Hf O O Hf O In O In In O O In In O In O O O O O In In O O O O O O In In In O In O", "tags": "010000111110011101010010010000100010011011011011111011111011000100110000112111222221222122211122112221212111111212222112121212211211222112112121111111111111111111111111111111", "positions_angstrom": [[1.488, 1.186, 7.074], [3.741, 1.326, 10.265], [5.208, 3.607, 6.418], [2.001, 6.512, 8.639], [0.108, 1.765, 7.768], [2.524, 10.424, 6.848], [1.054, 10.257, 10.946], [9.895, 8.114, 14.413], [5.245, 1.961, 12.399], [6.28, 10.003, 12.325], [10.468, 9.598, 13.887], [10.142, 4.735, 8.068], [2.964, 9.984, 8.367], [9.695, 8.009, 10.03], [4.772, 9.46, 10.17], [0.637, 7.444, 15.203], [0.076, 7.246, 5.274], [8.277, 5.138, 14.295], [6.92, 10.474, 6.286], [9.564, 7.145, 13.127], [5.449, 0.636, 6.62], [6.545, 5.991, 6.559], [4.171, 4.779, 11.803], [3.738, 6.014, 6.283], [5.057, 3.62, 8.034], [6.729, 3.913, 9.977], [7.717, 6.801, 5.804], [5.443, 2.107, 5.941], [2.614, 6.814, 5.45], [1.752, 9.341, 5.916], [2.29, 7.133, 10.051], [5.653, 4.68, 9.097], [9.348, 0.839, 7.259], [1.266, 7.563, 7.642], [8.876, 5.799, 16.832], [9.539, 5.99, 7.248], [3.376, 6.123, 7.868], [4.982, 7.763, 12.126], [9.245, 5.506, 12.992], [9.103, 8.836, 6.389], [5.774, 8.869, 11.312], [0.11, 1.645, 9.415], [10.342, 3.314, 7.288], [8.464, 2.552, 11.088], [8.238, 4.05, 10.549], [9.23, 7.217, 6.203], [3.75, 1.887, 11.792], [7.745, 5.124, 15.807], [4.592, 5.115, 10.246], [9.181, 4.422, 9.311], [10.365, 0.815, 10.834], [4.172, 0.146, 9.245], [3.616, 7.314, 12.916], [0.06, 4.643, 12.945], [8.34, 5.21, 11.671], [3.539, 5.206, 16.734], [3.078, 3.87, 15.888], [7.96, 9.428, 8.483], [2.698, 1.283, 12.864], [7.135, 8.296, 10.619], [6.523, 4.466, 5.992], [3.907, 4.44, 5.855], [3.986, 0.092, 6.1], [8.464, 8.981, 9.972], [1.427, 7.761, 6.026], [8.323, 10.082, 7.057], [5.37, 4.603, 12.876], [3.157, 5.9, 12.313], [5.176, 6.732, 6.092], [1.083, 5.178, 8.679], [6.45, 5.825, 8.21], [5.37, 0.556, 8.24], [7.543, 1.85, 20.629], [7.562, 1.718, 13.905], [7.568, 4.304, 22.904], [0.207, 8.336, 18.654], [5.996, 9.748, 18.885], [9.38, 5.723, 20.918], [7.569, 8.085, 24.282], [0.574, 6.838, 22.701], [4.069, 4.31, 22.913], [5.819, 5.42, 23.187], [4.067, 8.088, 24.288], [9.327, 8.224, 20.869], [5.819, 0.176, 23.195], [0.569, 4.309, 22.913], [9.318, 1.539, 24.675], [0.73, 1.808, 14.984], [2.318, 1.544, 24.682], [4.068, 2.84, 24.306], [5.819, 1.541, 24.673], [0.594, 6.976, 20.536], [7.536, 7.046, 20.557], [1.408, 3.204, 19.794], [2.319, 9.236, 24.719], [2.318, 3.988, 24.726], [7.775, 0.496, 19.001], [3.598, 9.772, 15.2], [9.315, 3.984, 24.724], [0.571, 9.563, 22.903], [4.061, 1.59, 22.72], [7.39, 5.632, 19.119], [2.317, 6.793, 24.666], [4.344, 2.784, 15.687], [7.567, 1.586, 22.718], [6.042, 0.732, 17.183], [9.251, 2.935, 20.586], [2.622, 7.79, 17.395], [5.918, 5.709, 21.151], [7.711, 1.929, 17.22], [2.007, 3.357, 17.083], [4.057, 6.839, 22.702], [9.344, 9.646, 19.465], [0.57, 8.086, 24.287], [5.821, 9.232, 24.714], [2.319, 0.182, 23.2], [7.569, 9.559, 22.896], [0.286, 0.566, 18.957], [0.691, 5.674, 18.739], [4.067, 9.563, 22.903], [0.549, 1.775, 16.997], [0.568, 2.839, 24.307], [4.171, 1.528, 20.55], [9.32, 6.789, 24.655], [0.472, 1.755, 20.639], [9.319, 5.42, 23.187], [2.318, 5.426, 23.191], [4.209, 7.137, 16.381], [4.043, 3.103, 19.234], [5.822, 3.986, 24.725], [5.821, 2.941, 21.044], [2.324, 0.779, 21.038], [5.817, 6.792, 24.653], [0.57, 1.591, 22.72], [7.568, 2.837, 24.303], [2.204, 5.662, 20.945], [9.272, 0.417, 21.104], [9.317, 9.229, 24.712], [5.789, 8.206, 20.268], [5.746, 4.391, 19.625], [9.32, 0.176, 23.196], [6.402, 6.08, 16.041], [7.567, 6.832, 22.699], [2.535, 4.517, 18.866], [2.364, 8.348, 12.686], [7.187, 1.21, 11.845], [5.894, 0.396, 20.899], [7.524, 7.654, 16.841], [3.987, 7.15, 20.63], [2.426, 4.171, 14.505], [2.175, 0.58, 17.248], [0.969, 8.251, 11.017], [9.238, 4.506, 19.094], [9.564, 3.0, 17.715], [4.108, 0.774, 16.422], [10.432, 1.587, 12.307], [8.63, 8.461, 15.36], [7.117, 3.008, 18.873], [3.174, 3.432, 11.722], [8.887, 10.439, 10.777], [0.603, 6.95, 17.095], [2.172, 9.537, 18.653], [7.83, 8.431, 18.758], [7.23, 3.563, 16.025], [3.939, 7.171, 14.505], [2.24, 8.289, 20.355], [9.207, 0.841, 16.41], [4.221, 5.712, 19.125], [9.453, 0.956, 14.212], [1.3, 3.066, 13.199], [5.945, 3.107, 14.122], [4.119, 10.499, 19.071], [2.1, 10.045, 13.858], [5.544, 8.422, 17.331]]}, "structure_after_r2SCAN": {"cell_angstrom": [10.5, 10.5, 30.0], "elements": "O O Si Si Si Si O Si O O O Si O O O O O O O O Si Si Si Si O O O O O O O Si O O O O O O Si O Si O O O Si Si Si Si O O Si Si Si O O O Si O O O O O O Si Si Si O O O O O O Hf O O O Hf O Hf O O Hf Hf O Hf O O O O Hf O Hf Hf O O O O O O O O O O O O O O O O Hf O O Hf Hf O Hf O O O O Hf Hf Hf O Hf Hf Hf Hf O O O O O O Hf O O O O Hf Hf O O Hf O In O In In O O In In O In O O O O O In In O O O O O O In In In O In O", "tags": "010000111110011101010010010000100010011011011011111011111011000100110000112111222221222122211122112221212111111212222112121212211211222112112121111111111111111111111111111111", "positions_angstrom": [[1.488, 1.186, 7.074], [3.708, 1.455, 10.086], [5.208, 3.607, 6.418], [2.001, 6.512, 8.639], [0.108, 1.765, 7.768], [2.524, 10.424, 6.848], [1.061, 10.124, 11.085], [9.923, 8.245, 14.153], [5.218, 2.054, 12.241], [6.463, 10.101, 12.373], [10.511, 9.723, 13.742], [10.142, 4.735, 8.068], [2.964, 9.984, 8.367], [9.69, 8.032, 9.957], [4.764, 9.606, 10.322], [0.545, 7.385, 14.916], [0.076, 7.246, 5.274], [8.31, 5.494, 14.019], [6.92, 10.474, 6.286], [9.698, 7.372, 12.751], [5.449, 0.636, 6.62], [6.545, 5.991, 6.559], [4.299, 5.015, 11.72], [3.738, 6.014, 6.283], [5.057, 3.62, 8.034], [6.714, 3.815, 9.93], [7.717, 6.801, 5.804], [5.443, 2.107, 5.941], [2.614, 6.814, 5.45], [1.752, 9.341, 5.916], [2.266, 7.103, 10.071], [5.653, 4.68, 9.097], [9.348, 0.839, 7.259], [1.266, 7.563, 7.642], [8.893, 5.904, 16.56], [9.539, 5.99, 7.248], [3.376, 6.123, 7.868], [5.016, 7.943, 12.287], [9.208, 5.755, 12.676], [9.103, 8.836, 6.389], [5.832, 9.0, 11.399], [0.168, 1.57, 9.409], [10.342, 3.314, 7.288], [8.362, 2.91, 11.498], [8.167, 4.173, 10.533], [9.23, 7.217, 6.203], [3.765, 2.166, 11.529], [7.769, 5.318, 15.519], [4.767, 5.419, 10.218], [9.184, 4.346, 9.308], [10.406, 0.724, 10.784], [4.172, 0.146, 9.245], [3.649, 7.478, 13.008], [0.004, 4.859, 12.537], [8.232, 5.546, 11.412], [3.453, 5.334, 16.49], [3.038, 3.988, 15.624], [7.96, 9.428, 8.483], [2.554, 1.697, 12.499], [7.117, 8.356, 10.64], [6.523, 4.466, 5.992], [3.907, 4.44, 5.855], [3.986, 0.092, 6.1], [8.435, 8.994, 9.954], [1.427, 7.761, 6.026], [8.323, 10.082, 7.057], [5.496, 4.762, 12.773], [3.278, 6.055, 12.374], [5.176, 6.732, 6.092], [1.083, 5.178, 8.679], [6.45, 5.825, 8.21], [5.37, 0.556, 8.24], [7.717, 2.208, 20.217], [7.503, 1.744, 14.032], [7.766, 4.68, 22.508], [0.431, 8.687, 18.335], [6.154, 10.079, 18.516], [9.578, 6.077, 20.53], [7.767, 8.461, 23.887], [0.772, 7.215, 22.306], [4.267, 4.686, 22.518], [6.017, 5.797, 22.792], [4.265, 8.464, 23.893], [9.537, 8.597, 20.507], [6.017, 0.553, 22.8], [0.767, 4.685, 22.518], [9.516, 1.916, 24.28], [0.622, 2.055, 14.691], [2.516, 1.92, 24.287], [4.266, 3.216, 23.911], [6.017, 1.918, 24.278], [0.755, 7.323, 20.145], [7.737, 7.388, 20.184], [1.55, 3.596, 19.497], [2.517, 9.613, 24.324], [2.516, 4.365, 24.331], [7.907, 0.804, 18.63], [3.688, 10.242, 14.313], [9.513, 4.361, 24.329], [0.769, 9.939, 22.508], [4.259, 1.967, 22.324], [7.578, 5.966, 18.775], [2.515, 7.17, 24.271], [4.338, 2.966, 15.429], [7.765, 1.963, 22.322], [6.097, 0.937, 16.801], [9.404, 3.306, 20.119], [2.964, 8.16, 17.251], [6.068, 6.063, 20.751], [7.802, 2.098, 16.787], [2.044, 3.459, 16.853], [4.255, 7.215, 22.307], [9.523, 9.996, 19.081], [0.768, 8.463, 23.892], [6.019, 9.608, 24.319], [2.517, 0.558, 22.805], [7.767, 9.935, 22.501], [0.516, 0.888, 18.641], [0.857, 6.018, 18.342], [4.265, 9.94, 22.508], [0.652, 1.912, 16.659], [0.766, 3.216, 23.912], [4.36, 1.895, 20.192], [9.518, 7.166, 24.259], [0.624, 2.134, 20.273], [9.517, 5.796, 22.791], [2.516, 5.803, 22.796], [4.498, 7.144, 16.406], [4.193, 3.508, 18.945], [6.02, 4.362, 24.33], [6.032, 3.319, 20.678], [2.506, 1.136, 20.652], [6.015, 7.168, 24.258], [0.768, 1.968, 22.325], [7.766, 3.214, 23.908], [2.46, 6.008, 20.503], [9.438, 0.787, 20.711], [9.515, 9.606, 24.317], [5.992, 8.562, 19.947], [5.939, 4.721, 19.224], [9.518, 0.552, 22.801], [6.434, 6.251, 15.867], [7.765, 7.209, 22.304], [2.686, 4.85, 18.527], [2.301, 8.333, 12.684], [7.193, 1.337, 11.8], [6.082, 0.771, 20.553], [7.696, 7.82, 16.603], [4.187, 7.494, 20.214], [2.337, 4.3, 14.271], [2.302, 0.67, 16.786], [0.857, 8.03, 11.108], [9.42, 4.83, 18.543], [9.641, 3.157, 17.304], [4.208, 0.834, 15.853], [10.377, 1.6, 12.168], [8.585, 8.57, 14.973], [7.203, 3.28, 18.43], [3.326, 3.723, 11.421], [8.895, 10.473, 10.714], [1.09, 7.414, 16.788], [2.388, 9.943, 18.46], [8.036, 8.736, 18.429], [7.245, 3.784, 15.684], [3.947, 7.362, 14.598], [2.419, 8.638, 20.099], [9.31, 0.841, 16.248], [4.492, 6.14, 18.572], [9.417, 0.98, 14.05], [1.168, 3.268, 12.948], [5.936, 3.204, 13.949], [4.304, 10.86, 18.771], [2.021, 10.328, 13.159], [5.746, 8.662, 17.073]]}, "run_times": ["melt and quench of 2 cells with the learned potential PET-MAD, 64 runs (174 atoms): 3,226 to 5,689 s each on 4 vCPUs (AMD EPYC, Intel Xeon).", "r²SCAN relaxation, 127 runs (174 atoms): 132 to 1,174 s each on 16 vCPUs (AMD EPYC, Intel Xeon).", "HSE06 single point, 4 runs (174 atoms): 539 to 1,012 s each on 16 vCPUs (AMD EPYC, Intel Xeon)."]}